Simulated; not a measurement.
{"formula": "KTcP", "space_group": "P4/nmm", "property": "relaxed structure and formation energy", "method": {"name": "r²SCAN+rVV10", "program": "dft", "known_error": "On layered crystals in our tests, it missed measured formation enthalpies by 0.08 eV per atom and volumes by 1.9% on average. Its competing phases and elements may have used any of our builds. Put on one zero, their energies agreed within 0.13 meV per atom in nine of ten, but about one magnetic run in fifty ended in another state."}, "notes": ["A learned potential took the relaxation's first steps, and DFT finished it. No distortion of lower symmetry was looked for, except any that an order of spins or orbitals brings, so the crystal may be unstable against one.", "The hull is built from a list of measured and predicted phases of these elements, in the same method. Most of those were relaxed by a learned potential and then loosely by DFT, which in a few left the potential's cell as it was.", "In our tests the cohesive energies of 22 transition metals missed by 0.4 eV per atom on average, and a compound carries its elements' errors in proportion.", "The density takes Tc's mass number as 98.", "The states at the Fermi level are averaged over about 0.1 eV.", "The formation energy is relative to bcc K, hcp Tc and black P (measured enthalpies usually start from red P or else from white P, which lies higher).", "Our list of phases has no other structure of this formula, so none was compared.", "Technetium has no stable isotope, so this crystal is radioactive."], "structure": {"origin_choice": 2, "cell": {"a": 3.934, "c": 10.404}, "sites": [["K", "2c", 0.25, 0.25, 0.2917], ["Tc", "2a", 0.75, 0.25, 0], ["P", "2c", 0.25, 0.25, 0.8713]], "relaxed_in": "r²SCAN+rVV10", "before_relaxation": {"source": "a calculated one from the Open Quantum Materials Database", "space_group": "P4/nmm", "origin_choice": 2, "cell": {"a": 4.021, "c": 10.136}, "sites": [["K", "2c", 0.25, 0.25, 0.2962], ["Tc", "2a", 0.75, 0.25, 0], ["P", "2c", 0.25, 0.25, 0.8737]]}}, "values": {"formation_energy_eV_per_atom": -0.462, "energy_above_hull_meV_per_atom": 16, "cohesive_energy_eV_per_atom": 4.17, "band_gap_eV": 0.0, "states_at_fermi_level_per_eV_per_atom": 0.67, "unenhanced_sommerfeld_coefficient_mJ_per_K2_per_mol_of_atoms": 1.58, "density_g_per_cm3": 3.46, "volume_Å3_per_atom": 26.84, "magnetic_order": "none", "list_of_orders": [{"order": "spins opposed in all of the Tc–Tc pairs at 10.44 Å (0.2 μB on Tc)", "energy_meV_per_magnetic_atom": -2.1}, {"order": "parallel spins (0.1 μB on Tc)", "energy_meV_per_magnetic_atom": -1.7}, {"order": "no moments", "energy_meV_per_magnetic_atom": 0}], "dimensions_of_bonding": 2, "is_polar": false, "nearest_neighbours_Å": {"Tc–P": 2.38, "K–P": 3.26}, "neighbours": {"K": "4 P at 3.26 Å [KP₄, all to one side, with angles of 74 and 117°]", "Tc": "4 P at 2.38 Å and 4 Tc at 2.78 Å [TcP₄ tetrahedron]", "P": "4 Tc at 2.38 Å and 4 K at 3.26 Å [PTc₄K₄ square antiprism]"}, "shortest_distances_of_other_pairs_Å": {"K–Tc": 3.62, "K–K": 3.93}, "lowest_mixture_of_other_formulas": [{"formula": "Tc3P2", "space_group": "Pnma", "share_of_atoms": 0.556, "formation_energy_eV_per_atom": -0.574, "structure_is_from": "OQMD"}, {"formula": "K3P", "space_group": "P6_3/mmc", "share_of_atoms": 0.444, "formation_energy_eV_per_atom": -0.36, "structure_is_from": "the Materials Project"}], "energy_above_that_mixture_meV_per_atom": 16}, "notes_on_the_results": {"notes": ["Through its 4 P, Tc shares edges with 4 Tc, and corners with 4 Tc (Tc–P–Tc 112°). That count leaves out K.", "The strongest bonds, judged by their lengths, form layers, and the shortest contact between those is K–K at 5.15 Å.", "This is the lowest state found from ten collinear starts. The list's distances and energies, per Tc, are from rougher runs with fewer k-points, on the structure relaxed from parallel spins. With the two compared states relaxed and with the full k-points, the lowest of them loses its moments."]}, "run_times": {"relaxation_and_ground_state": ["The learned potential PET-MAD, first guess at the structure, which DFT may not use (6 atoms): 10 s on 4 vCPUs (AMD EPYC).", "r²SCAN+rVV10 single point, 10 runs: from 6 s (6 atoms, 196 k-points, light settings) to 39 s (6 atoms, 196 k-points, spin-polarised, light settings) on 4 vCPUs (Intel Xeon), summing to 2.9 min.", "r²SCAN+rVV10 single point, 4 runs (12 atoms, spin-polarised, light settings): from 8 s (100 k-points) to 26 s (128 k-points) on 16 vCPUs (Intel Xeon), summing to 68 s.", "r²SCAN+rVV10 relaxation (6 atoms, 256 k-points, 9 steps): 35 s on 4 vCPUs (Intel Xeon).", "r²SCAN+rVV10 relaxation, 7 runs: from 9 s (6 atoms, 648 k-points, 6 steps) to 38 s (6 atoms, 648 k-points, spin-polarised, 7 steps) on 16 vCPUs (Intel Xeon), summing to 2.6 min.", "r²SCAN+rVV10 single point with band energies (6 atoms, 294 k-points, bands at 149 k-points): 10 s on 16 vCPUs (Intel Xeon).", "Together these used 78 vCPU-minutes."]}}